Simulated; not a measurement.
{"material": "amorphous SiO₂/largely crystalline HfO₂ with an oxide layer of 75% B and 25% Lu", "family": "dipole layers between amorphous silica and largely crystalline hafnia", "design": {"dopant": "Lu", "codopant": "B", "share": 75}, "added_cations_1e14_per_cm2": {"B": 5.44, "Lu": 1.81}, "method": "Learned potentials made this structure. NEP89 quenched the two films, and PET-MAD relaxed them, and then, with every mass set to 25 u, melted the middle of the stack at 5000 K, held it at 3200 K for 4.5 ps, cooled it to 1400 K in 9 ps and then to 100 K, and relaxed it. r²SCAN at 500 eV (PAW, Γ point, dipole correction) then relaxed it for up to 12 steps, towards 0.12 eV/Å. Atoms tagged 0 stayed where the potentials put them, and those tagged 2 moved as one body. The undoped stacks' and crystalline oxides' values were calculated beforehand in the DFT code, with the same PAW files. A threshold shift is the vacuum step of a blank, which is the same stack with a layer of HfO₂, less this stack's.", "check_against_measurements": "This method missed its check: for six elements, differences between mean shifts were 0.32 V off, where 0.25 was allowed and predicting no change gives 0.44. That supports a large change's direction, and not its size. The other quantities are unchecked. No measured shift was compared for B. No measured shift was compared for Lu.", "limits": "There is no silicon channel, gate metal or fixed charge, and the layer was put at the interface by hand. The potentials have no explicit long-range electrostatics. PET-MAD's energies favour large dipoles more than r²SCAN's do, so it probably exaggerates differences between layers. The slab's free faces can set its gap. The melt's height is fixed by an assumed volume for each oxide, which the added thickness mostly repeats.", "note": "This is one small glass. Its step scatters from glass to glass by 0.6 to 1.2 V, depending on the layer, so only the mean of many is a prediction. A state's shares are as the DFT code divides it among the atoms, and another division would give other shares.", "zero_of_the_shifts": "The blank only adds HfO₂ to HfO₂, which should shift nothing, yet its vacuum step lies 0.26 ± 0.05 V from that of the stack with no layer, for an unknown cause. So the zero of these shifts is unsure by about that much, and those from the blank were mostly more negative than the measured ones. This layer's mean shift is negative from the blank and positive from the stack with no layer, so the calculation doesn't show which way it moves a threshold.", "threshold_shift_of_all_cells_V": {"mean": -0.133, "standard_error": 0.079, "cells": 128, "mean_from_the_stack_with_no_layer": 0.132}, "r2SCAN": {"vacuum_step_hafnia_less_silica_eV": -0.185, "slab_gap_eV": 3.086, "highest_filled_state_shares": {"O": 0.94, "Si": 0.0, "Hf": 0.04, "B": 0.0, "Lu": 0.01}, "lowest_empty_state_shares": {"O": 0.57, "Si": 0.42, "Hf": 0.01, "B": 0.0, "Lu": 0.0}, "threshold_shift_V": -1.605, "largest_force_left_eV_per_angstrom": 0.106, "dopants": {"B": {"effective_coordination_number": 3.11, "oxygen_bond_angstrom": 1.384, "share_of_its_oxygens_on_Si": 0.27, "share_of_its_oxygens_on_Hf": 0.47}, "Lu": {"effective_coordination_number": 4.29, "oxygen_bond_angstrom": 2.159, "share_of_its_oxygens_on_Si": 0.38, "share_of_its_oxygens_on_Hf": 0.5}}, "Si_O_Si_bridges": 42, "oxygens_on_one_Si": 11, "O_O_bonds": 0}, "structure_from_the_learned_potentials": {"cell_angstrom": [10.5, 10.5, 29.0], "elements": "O O Si O Si O Si O O O O Si O Si O O Si O O O O O O Si O O O O Si O O O Si Si Si O O Si O O Si O Si O O Si Si O O Si O Si Si O Si Si O O O O O O O O O O O Si O O Si Si Hf O O Hf O Hf Hf O O O O O O Hf O Hf O O O O O Hf Hf O Hf Hf O O Hf Hf O O Hf Hf Hf O O Hf O Hf O O O O O O Hf Hf O O O Hf O Hf O O O O O O O O O O O O Hf O O O Hf Hf B B B O O O B O O O Lu O B O O Lu O O B O", "tags": "11100011000100101010111111001111011110100100110001010000101110011011010122222211221222221121222212211121121121211122221212121121112111112112112111111111111111111111", "positions_angstrom": [[7.325, 4.421, 10.961], [1.278, 7.252, 9.933], [0.468, 6.267, 10.956], [10.055, 2.446, 9.131], [4.059, 4.326, 6.181], [10.076, 6.903, 7.972], [0.487, 5.305, 13.732], [7.739, 1.125, 12.514], [9.13, 8.247, 6.094], [6.52, 6.773, 7.936], [8.006, 0.011, 6.026], [4.757, 9.108, 11.041], [5.602, 4.932, 6.115], [1.937, 6.441, 5.873], [9.774, 7.039, 11.661], [5.473, 0.71, 6.763], [5.09, 3.442, 13.336], [7.048, 4.171, 8.168], [3.146, 7.138, 15.152], [9.766, 10.467, 7.879], [8.882, 0.398, 10.29], [5.592, 8.089, 10.061], [4.112, 10.186, 9.967], [3.381, 1.078, 9.676], [4.226, 2.495, 9.782], [7.26, 6.899, 12.281], [3.003, 5.303, 5.335], [2.064, 6.485, 7.498], [8.906, 0.215, 11.884], [9.436, 4.746, 17.141], [2.039, 3.808, 9.56], [0.225, 6.638, 14.566], [3.913, 1.186, 6.607], [8.338, 7.755, 11.475], [6.448, 4.402, 9.695], [3.453, 7.106, 17.477], [1.387, 5.848, 12.298], [9.46, 9.825, 6.389], [4.898, 4.816, 9.738], [7.665, 1.368, 8.22], [1.809, 9.397, 6.13], [8.127, 7.773, 9.861], [6.841, 5.403, 7.112], [6.835, 9.361, 8.139], [8.549, 9.179, 12.159], [0.481, 3.493, 10.002], [6.793, 7.977, 8.994], [0.389, 10.054, 5.605], [3.007, 0.001, 5.898], [1.406, 2.623, 14.751], [3.948, 2.685, 5.889], [3.616, 3.889, 9.166], [1.074, 7.456, 8.333], [0.328, 6.162, 5.568], [9.141, 1.09, 8.895], [9.542, 6.713, 6.446], [1.866, 1.816, 13.388], [3.537, 4.511, 7.661], [5.334, 2.225, 12.232], [1.532, 4.244, 14.4], [10.385, 4.994, 10.131], [3.166, 1.264, 8.053], [1.465, 8.93, 7.693], [0.492, 2.904, 11.491], [3.812, 8.192, 11.943], [2.218, 7.992, 5.368], [10.445, 0.481, 12.315], [6.14, 0.901, 12.753], [8.254, 5.712, 6.332], [2.114, 1.076, 10.723], [6.946, 0.243, 7.269], [1.149, 1.514, 11.986], [9.897, 8.805, 23.228], [2.893, 2.308, 21.659], [8.142, 4.712, 23.655], [8.146, 0.897, 22.14], [9.891, 2.31, 21.656], [4.644, 0.897, 22.143], [10.264, 5.07, 18.895], [8.764, 3.603, 19.535], [2.894, 7.555, 21.643], [1.145, 9.949, 23.66], [7.86, 8.776, 19.608], [8.148, 9.954, 23.66], [9.895, 5.028, 21.84], [6.396, 8.806, 23.232], [6.394, 10.282, 21.85], [1.147, 6.143, 22.123], [7.877, 6.071, 14.97], [4.372, 4.771, 12.808], [4.642, 9.953, 23.665], [1.109, 6.097, 20.156], [9.9, 7.556, 21.64], [2.896, 3.561, 23.241], [6.394, 3.564, 23.236], [8.143, 2.268, 23.612], [2.975, 2.998, 19.623], [9.893, 3.562, 23.238], [9.896, 10.282, 21.844], [8.722, 7.465, 17.191], [4.901, 5.162, 18.254], [7.753, 5.66, 16.94], [4.646, 2.266, 23.616], [4.657, 6.39, 20.008], [6.075, 8.009, 19.576], [1.145, 0.896, 22.138], [10.0, 1.852, 19.508], [6.299, 6.707, 18.078], [1.145, 7.507, 23.598], [7.762, 5.153, 13.118], [1.145, 4.706, 23.656], [9.211, 7.879, 15.321], [4.963, 3.627, 19.673], [4.328, 8.912, 19.366], [6.395, 5.029, 21.835], [8.148, 7.513, 23.594], [6.39, 2.308, 21.656], [2.897, 5.026, 21.842], [2.67, 7.066, 19.403], [8.146, 6.146, 22.121], [9.822, 10.243, 18.636], [4.646, 4.71, 23.656], [8.806, 6.272, 19.683], [2.895, 8.804, 23.23], [1.313, 0.996, 20.057], [9.681, 8.088, 19.227], [1.141, 2.263, 23.613], [2.95, 4.849, 18.726], [10.307, 2.511, 15.081], [8.021, 1.25, 19.956], [6.397, 7.559, 21.642], [4.31, 0.955, 16.165], [0.846, 3.377, 19.314], [3.113, 1.812, 18.093], [5.751, 0.776, 14.328], [0.596, 6.942, 17.969], [4.648, 7.512, 23.594], [4.364, 1.079, 20.117], [6.902, 2.903, 19.612], [2.895, 10.28, 21.847], [8.018, 10.202, 17.006], [6.652, 4.062, 17.848], [4.645, 6.145, 22.121], [2.952, 10.405, 19.199], [3.012, 1.168, 16.761], [8.041, 10.323, 15.608], [9.483, 1.729, 15.787], [1.61, 8.787, 19.289], [4.578, 5.456, 16.228], [2.101, 1.949, 15.989], [9.108, 0.224, 17.609], [9.574, 1.532, 17.208], [2.541, 10.292, 17.188], [4.334, 2.708, 14.582], [1.703, 8.387, 16.659], [7.818, 9.251, 14.847], [3.755, 6.525, 16.226], [0.046, 9.176, 15.764], [6.591, 3.811, 13.838], [3.379, 6.542, 13.102], [5.722, 10.056, 11.951], [9.645, 4.637, 13.174], [4.785, 1.484, 15.039], [8.547, 1.011, 15.119]]}, "structure_after_r2SCAN": {"cell_angstrom": [10.5, 10.5, 29.0], "elements": "O O Si O Si O Si O O O O Si O Si O O Si O O O O O O Si O O O O Si O O O Si Si Si O O Si O O Si O Si O O Si Si O O Si O Si Si O Si Si O O O O O O O O O O O Si O O Si Si Hf O O Hf O Hf Hf O O O O O O Hf O Hf O O O O O Hf Hf O Hf Hf O O Hf Hf O O Hf Hf Hf O O Hf O Hf O O O O O O Hf Hf O O O Hf O Hf O O O O O O O O O O O O Hf O O O Hf Hf B B B O O O B O O O Lu O B O O Lu O O B O", "tags": "11100011000100101010111111001111011110100100110001010000101110011011010122222211221222221121222212211121121121211122221212121121112111112112112111111111111111111111", "positions_angstrom": [[7.396, 4.466, 10.922], [1.27, 7.247, 9.931], [0.506, 6.208, 10.94], [10.055, 2.446, 9.131], [4.059, 4.326, 6.181], [10.076, 6.903, 7.972], [0.659, 5.182, 13.674], [7.919, 1.124, 12.455], [9.13, 8.247, 6.094], [6.52, 6.773, 7.936], [8.006, 0.011, 6.026], [4.838, 9.133, 11.007], [5.602, 4.932, 6.115], [1.937, 6.441, 5.873], [9.768, 6.908, 11.661], [5.473, 0.71, 6.763], [5.238, 3.436, 13.226], [7.048, 4.171, 8.168], [3.42, 7.021, 15.064], [9.766, 10.467, 7.879], [8.967, 0.334, 10.261], [5.576, 8.049, 10.032], [4.198, 10.197, 9.921], [3.45, 1.078, 9.654], [4.297, 2.493, 9.73], [7.285, 6.896, 12.299], [3.003, 5.303, 5.335], [2.064, 6.485, 7.498], [9.048, 0.159, 11.854], [9.9, 4.606, 16.983], [2.078, 3.776, 9.559], [0.484, 6.549, 14.472], [3.913, 1.186, 6.607], [8.371, 7.719, 11.472], [6.469, 4.414, 9.699], [3.859, 7.017, 17.35], [1.49, 5.758, 12.204], [9.46, 9.825, 6.389], [4.917, 4.829, 9.733], [7.665, 1.368, 8.22], [1.809, 9.397, 6.13], [8.128, 7.772, 9.862], [6.841, 5.403, 7.112], [6.835, 9.361, 8.139], [8.692, 9.128, 12.138], [0.521, 3.451, 10.004], [6.793, 7.977, 8.994], [0.389, 10.054, 5.605], [3.007, 0.001, 5.898], [1.624, 2.522, 14.707], [3.948, 2.685, 5.889], [3.648, 3.889, 9.166], [1.074, 7.456, 8.333], [0.328, 6.162, 5.568], [9.141, 1.09, 8.895], [9.542, 6.713, 6.446], [2.05, 1.725, 13.325], [3.537, 4.511, 7.661], [5.526, 2.24, 12.101], [1.726, 4.138, 14.325], [10.425, 4.949, 10.1], [3.166, 1.264, 8.053], [1.465, 8.93, 7.693], [0.561, 2.838, 11.481], [3.886, 8.272, 11.953], [2.218, 7.992, 5.368], [10.586, 0.398, 12.278], [6.318, 0.908, 12.622], [8.254, 5.712, 6.332], [2.186, 1.053, 10.674], [6.946, 0.243, 7.269], [1.259, 1.462, 11.964], [10.356, 8.611, 23.074], [3.352, 2.114, 21.505], [8.601, 4.518, 23.5], [8.604, 0.704, 21.985], [10.35, 2.116, 21.502], [5.103, 0.704, 21.988], [10.727, 4.909, 18.744], [9.192, 3.421, 19.372], [3.352, 7.362, 21.488], [1.604, 9.756, 23.506], [8.316, 8.582, 19.535], [8.607, 9.76, 23.506], [10.354, 4.835, 21.686], [6.854, 8.613, 23.078], [6.852, 10.089, 21.696], [1.605, 5.95, 21.968], [8.182, 6.017, 14.918], [4.465, 4.725, 12.677], [5.1, 9.76, 23.511], [1.556, 5.942, 20.004], [10.359, 7.362, 21.486], [3.354, 3.367, 23.086], [6.853, 3.371, 23.082], [8.601, 2.074, 23.458], [3.407, 2.866, 19.497], [10.352, 3.368, 23.084], [10.355, 10.089, 21.69], [9.141, 7.36, 17.1], [5.328, 5.01, 18.095], [8.214, 5.535, 16.881], [5.105, 2.072, 23.462], [5.113, 6.217, 19.862], [6.518, 7.85, 19.439], [1.604, 0.703, 21.984], [10.443, 1.69, 19.372], [6.708, 6.569, 17.93], [1.604, 7.314, 23.444], [7.935, 5.158, 13.09], [1.604, 4.512, 23.502], [9.5, 7.832, 15.233], [5.399, 3.468, 19.52], [4.756, 8.739, 19.238], [6.854, 4.836, 21.68], [8.606, 7.32, 23.44], [6.849, 2.115, 21.501], [3.355, 4.832, 21.688], [3.132, 6.924, 19.279], [8.604, 5.953, 21.966], [10.253, 10.033, 18.49], [5.105, 4.516, 23.502], [9.241, 6.072, 19.511], [3.353, 8.611, 23.076], [1.746, 0.823, 19.916], [10.144, 7.93, 19.146], [1.599, 2.069, 23.459], [3.381, 4.712, 18.582], [10.524, 2.378, 14.995], [8.465, 1.065, 19.807], [6.856, 7.365, 21.488], [4.538, 0.859, 16.004], [1.284, 3.212, 19.179], [3.495, 1.68, 17.977], [5.937, 0.747, 14.177], [0.996, 6.798, 17.833], [5.107, 7.319, 23.44], [4.831, 0.9, 19.951], [7.327, 2.709, 19.456], [3.354, 10.087, 21.692], [8.346, 10.039, 16.971], [7.09, 3.93, 17.706], [5.104, 5.951, 21.967], [3.382, 10.25, 19.077], [3.28, 1.052, 16.664], [8.266, 10.231, 15.581], [9.717, 1.609, 15.733], [2.041, 8.627, 19.19], [4.908, 5.337, 16.077], [2.322, 1.846, 15.942], [9.469, 0.042, 17.531], [9.913, 1.358, 17.124], [2.841, 10.175, 17.085], [4.492, 2.653, 14.446], [2.032, 8.257, 16.545], [8.051, 9.171, 14.8], [4.098, 6.409, 16.112], [0.387, 9.087, 15.612], [6.718, 3.844, 13.752], [3.495, 6.517, 13.016], [5.907, 10.069, 11.799], [9.8, 4.535, 13.139], [4.972, 1.435, 14.891], [8.697, 0.957, 15.111]]}, "run_times": ["melt and quench of 2 cells with the learned potential PET-MAD, 64 runs (164 atoms): 1,990 to 3,538 s each on 4 vCPUs (AMD EPYC, Intel Xeon).", "r²SCAN relaxation, 128 runs (164 atoms): 103 to 1,039 s each on 16 vCPUs (AMD EPYC, Intel Xeon).", "HSE06 single point, 4 runs (164 atoms): 439 to 869 s each on 16 vCPUs (AMD EPYC, Intel Xeon)."]}